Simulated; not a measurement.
{"formula": "Cs3SrZn2F9", "space_group": "P-3m1", "property": "orbital make-up of the electronic states", "method": {"name": "r²SCAN, with Löwdin's projections of the states", "program": "our DFT code", "known_error": "In our tests on 61 crystals, our DFT code and VASP agreed within 0.05 eV on a centre and 1 point on a share nine times in ten, but another choice of orbitals often changes a share by 10 to 60% of itself, and typically moves a centre by 0.1 eV, or by 0.3 for an early metal's d and 0.7 for a metal's p."}, "notes": ["Our DFT code projects the states on free atoms' orbitals, made orthogonal by Löwdin's method, and our own script averages over energy, so counts and shares are approximate.", "A shell's centre is the mean energy of the middle 80% of its filled states, over all its element's atoms, and its marks are the means around their 10% and 90% points. Its count includes its share of the bonds, so a formally empty shell has one too.", "What a shell has below the lowest energy that is counted, as in the 2s bands of N, O and F, is left out, so its count can be short.", "In our tests against measurement (in arXiv:1505.05245 and arXiv:2007.11150), r²SCAN put the d states of Zn and Cd 1.6 to 3.2 eV too high.", "Energies are from the valence-band top, and states are counted down to −12 eV, or −17 for Cs 5p and Zn 3d. A shell may have gaps between its marks, so its centre is a mean and needn't be a level. Weight in a distant band can pull a mark far out, and the centre too.", "The shares of the highest filled and the lowest empty state are means over any states that are degenerate with them. Those within 0.3 eV can differ, since a flatter band nearby can outweigh that state.", "The empty d shell of Sr is projected on for the shares, and not for the counts.", "The empty d shell of Cs isn't projected on, so the other atoms' shares take in part of that weight.", "The d shell of Sr is wide enough to take in part of the neighbours' states, so its weight in the filled states can be too high.", "These states are calculated without spin–orbit coupling, which would split Cs 5p.", "The remaining notes are on the crystal's structure and ground state.", "The gap of a halide in r²SCAN is typically 25 to 35% too narrow, by our tests."], "caution": "Some of these results are doubtful; see the notes after them.", "values": {"filled_shells": {"Cs 5p": {"electrons_per_atom": 5.9, "centre_eV": -5.01, "lower_mark_eV": -5.4, "upper_mark_eV": -3.1}, "Zn 3d": {"electrons_per_atom": 10.0, "centre_eV": -2.89, "lower_mark_eV": -4.0, "upper_mark_eV": -0.8}, "F 2p": {"electrons_per_atom": 5.8, "centre_eV": -1.71, "lower_mark_eV": -3.8, "upper_mark_eV": -0.8}}, "shares_within_0.3_eV_of_the_valence_band_top_percent": {"F 2p": 63, "Zn 3d": 35, "Sr 4d": 1, "the rest": 2}, "shares_within_0.3_eV_of_the_conduction_band_bottom_percent": {"F 2p": 6, "the rest": 94}, "shares_of_the_highest_filled_state_percent": {"F 2p": 64, "Zn 3d": 34, "the rest": 1}, "shares_of_the_lowest_empty_state_percent": {"F 2p": 4, "the rest": 96}}, "structure": {"cell": {"a": 6.179, "c": 7.611}, "sites": [["Cs", "1a", 0, 0, 0], ["Cs", "2d", "1/3", "2/3", 0.3257], ["Sr", "1b", 0, 0, 0.5], ["Zn", "2d", "1/3", "2/3", 0.8467], ["F", "3e", 0.5, 0, 0], ["F", "6i", 0.1802, 0.8198, 0.6878]], "relaxed_in": "r²SCAN", "starting_structure": "a calculated one from the Alexandria database"}, "ground_state": {"method": "r²SCAN", "program": "our DFT code", "energy_above_hull_meV_per_atom": 29, "magnetic_order": "none"}, "notes_on_the_results": {"notes": ["The highest energy at which Cs 5p holds most of the states is −4.54 eV, and the next band begins 0.10 eV above that.", "The rest of the states lies in shells that aren't named, such as most elements' outer s, or in no orbital, as between the atoms. At the conduction-band bottom it is so large that the named shells are a poor description. Most metals' empty p shells aren't projected on, so their neighbours' counts and shares take in part of that weight."]}, "run_times": {"this_property": ["Our DFT code, r²SCAN single point with density of states, 2 runs (15 atoms, 100 k-points, 968-point k-mesh for the density of states): 21 to 26 s each on 16 vCPUs (Intel Xeon).", "Of these, the runs added for the analysis of the shells (methods run: r²SCAN) used 6.9 vCPU-minutes.", "Of these, the runs added for the analysis of the band edges (methods run: r²SCAN) used 5.6 vCPU-minutes.", "A calculation may also rest on runs that weren't added for it."]}}